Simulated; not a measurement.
{"formula": "Ba2SmCu3O7", "space_group": "Pmmm", "property": "magnetic ground state among collinear orders", "method": {"name": "r²SCAN", "program": "our DFT code", "known_error": "On oxides and halides that come out as metals without a U in our tests, it told rightly whether a magnet has a net moment or is an antiferromagnet in 25 of 44, and gave moments to 32 of 38 that have no magnetic order. Its competing phases and elements may have used one too. Put on one zero, their energies agreed within 0.13 meV per atom in nine of ten, but about one magnetic run in fifty ended in another state."}, "notes": ["The moments are spins alone, and a site's is that within a sphere whose radius is about 0.4 of its atom's shortest bond.", "A label such as Cu2 counts that element's sites, in the structure's order.", "Sm is calculated as trivalent, with its 4f electrons held in the core, so their moment and levels are left out. Its PAW file is pslibrary's, regenerated with an added f projector that was set by agreement with VASP.", "Without a U, r²SCAN can turn an insulating oxide or halide with moments into a metal.", "r²SCAN can give a metal moments that are too large, or that the real one lacks, and can choose the wrong order."], "caution": "Some of these results are doubtful; see the notes after them.", "structure": {"cell": {"a": 3.85, "b": 3.886, "c": 11.681}, "sites": [["Ba", "2q", 0, 0, 0.3191], ["Sm", "1a", 0, 0, 0], ["Cu", "1h", 0.5, 0.5, 0.5], ["Cu", "2t", 0.5, 0.5, 0.1494], ["O", "1d", 0.5, 0, 0.5], ["O", "2r", 0, 0.5, 0.1271], ["O", "2s", 0.5, 0, 0.1269], ["O", "2t", 0.5, 0.5, 0.342]], "relaxed_in": "r²SCAN", "starting_structure": "a measured one from the Crystallography Open Database"}, "values": {"magnetic_order_without_4f_moments": "antiferromagnetic", "kind_of_order_is_decided_in_this_method": true, "net_moment_without_4f_moments_μB_per_formula_unit": 0.0, "site_moments_without_4f_moments_μB": {"Cu2": [0.42, -0.42]}, "list_of_orders": [{"order": "the ground state's order (spins opposed in all of the Cu2–Cu2 pairs at 3.49 Å, all at 3.84 Å and all at 3.89 Å)", "energy_meV_per_magnetic_atom": -23}, {"order": "spins opposed in none of the Cu2–Cu2 pairs at 3.49 Å, all at 3.84 Å and all at 3.89 Å", "energy_meV_per_magnetic_atom": -22}, {"order": "no moments", "energy_meV_per_magnetic_atom": 0}, {"order": "spins opposed in all of the Cu2–Cu2 pairs at 3.49 Å, none at 3.84 Å and none at 3.89 Å (0.3 μB on Cu)", "energy_meV_per_magnetic_atom": 15.8}]}, "ground_state": {"method": "r²SCAN", "program": "our DFT code", "energy_above_hull_meV_per_atom": 3}, "notes_on_the_results": {"notes": ["By their coarse meshes of k-points, the list's energies can be several meV off.", "Spins are opposed in all of the Cu2–Cu2 pairs at 3.49 Å and in all at 3.85 Å. The pairs that O bridges at over 140° are Cu–O–Cu at 3.85 Å (165°) and 3.89 Å (165°), all opposed.", "This is the lowest state found from 11 collinear starts. The list's distances and energies, per magnetic atom, are from rougher runs with fewer k-points, on the structure relaxed from parallel spins. With the two compared states relaxed and with the full k-points, this state lies 27 meV per magnetic atom below the state without moments. The atoms that count as magnetic here are 2/3 of the Cu."]}}